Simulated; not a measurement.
{"formula": "LaMg15", "space_group": "P-6m2", "property": "plasma frequency and Fermi velocity", "method": {"name": "r²SCAN", "program": "The DFT code and BoltzTraP2 26.3.1", "known_error": "In our tests on 28 metals, its plasma frequencies missed the measured ones by 13% in the median and were mostly too high, most of all in the magnets Fe and FeSn, at 1.7 and 2.6 times the measured."}, "notes": ["BoltzTraP2 interpolated the bands from 308 irreducible k-points. The sums over the Fermi surface are at 300 K, without spin–orbit coupling. The plasma frequency is Drude's, unscreened. All electrons are taken to have one mean free path λ, which isn't calculated. Correlations that make electrons heavier are left out."], "values": {"plasma_frequency_eV": 3.6, "rms_fermi_velocity_1e5_m_per_s": 5.02, "resistivity_times_mean_free_path_1e-16_ohm_m2": 22.1, "lowest_plasma_frequency_eV": 2.38, "highest_plasma_frequency_eV": 4.07, "resistivity_times_mean_free_path_along_best_axis_1e-16_ohm_m2": 18.2, "resistivity_times_mean_free_path_along_worst_axis_1e-16_ohm_m2": 39.3}, "structure": {"cell": {"a": 6.563, "c": 10.353}, "sites": [["La", "1a", 0, 0, 0], ["Mg", "1b", 0, 0, 0.5], ["Mg", "2h", "1/3", "2/3", 0.2372], ["Mg", "3j", 0.5085, 0.4915, 0], ["Mg", "3k", 0.4974, 0.5026, 0.5], ["Mg", "6n", 0.8313, 0.1687, 0.2584]], "relaxed_in": "r²SCAN", "starting_structure": "a calculated one from the Alexandria database"}, "ground_state": {"method": "r²SCAN", "program": "dft", "energy_above_hull_meV_per_atom": 77, "magnetic_order": "none"}, "notes_on_the_results": {"notes": ["The plasma frequency is 4.07 eV in the ab plane and 2.38 along c, with a root mean square of 3.60. On their own k-mesh, these sums have 0.47 states per eV and atom at the Fermi level.", "The resistivity times λ is 18.2 × 10⁻¹⁶ Ω m² in the ab plane and 39.3 along c, with a harmonic mean of 22.1."]}, "run_times": {"this_property": ["r²SCAN single point with band energies, 7 runs (16 atoms, 144 k-points): from 11 s (bands at 24 k-points) to 53 s (bands at 320 k-points) on 16 vCPUs (AMD EPYC), summing to 4.0 min.", "BoltzTraP2, band interpolation and Boltzmann transport, 4 runs (16 atoms, 10 bands): from 4 s (24 irreducible k-points) to 7 s (308 irreducible k-points) on 4 vCPUs (Intel Xeon), summing to 20 s.", "Together these used 65 vCPU-minutes."]}}